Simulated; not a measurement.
{"material": "amorphous Sn₆₇Al₃₃ oxide", "family": "amorphous oxide semiconductors", "design": {"base": "Sn", "second": "Al", "second_percent": 33, "third": null, "third_percent": 0, "fourth": null, "fourth_percent": 0}, "nominal_atomic_percent": {"Al": 11.64, "O": 64.73, "Sn": 23.63}, "method": "One cell of this glass, which learned potentials quenched from the melt and DFT then relaxed. One cell's values scatter about the glass's. Springs kept the hot anions from pairing. So fast a quench leaves more disorder than a real glass has, and the composition may really crystallise or unmix. VASP then calculated the cells in r²SCAN+rVV10 at one k-point, without spin. A cell counts as relaxed if no force is over 0.15 eV/Å. A learned potential proposes how the ions follow a strain or a field, and directions in which it slides are pinned. That can leave one cell's modulus a fifth too high. The moduli are Voigt's averages, an upper bound. Neighbours are counted within 1.32 times the cation's usual distance to its three nearest anions, and their means are over the cations. The mean bond length averages each kind of bond's median. The formation energy is from the elements' crystals and molecules, whose runs had their own cutoff and k-meshes, with no correction. The electrons' responses are plain r²SCAN's. The spectrum is of independent electrons on a finer mesh, with the empty bands raised by HSE06's shift. Tauc's line is fitted where α is 30,000 to 200,000 per cm, and no gap is given where it ends well below the cells' lowest transitions. The index is at 633 nm, from ε∞ in a finite field, with that spectrum's dispersion.", "check_against_measurements": {"summary": "Against measurements on dense films and bulk glasses of oxides and oxynitrides, this method's mean error, and its root-mean-square error in a change, were: density 1% low and 5% (45 cases); Young's modulus 18% low and 21% (29 cases); index 1% high and 3% (34 cases); dielectric constant κ 3% low and 37% (76 cases); Tauc gap 13% low and 23% (31 cases, and 1 with no value). Over amorphous materials of all sorts, they were 1% high and 2% for 50 bond lengths, and 1% high and 13% for 53 coordination numbers. No formation energy or thermal conductivity was compared.", "properties": {"density": {"bar": "met", "least_change_taken_as_resolved": "12%"}, "Young's modulus": {"bar": "missed, with an error in a change of 21% (23% among films), against a bar of 11% and 64% for predicting no change", "least_change_taken_as_resolved": "26%"}, "refractive index": {"bar": "missed, with an error in a change of 4.1% among films, against a bar of 3.5% and 19% for predicting no change", "least_change_taken_as_resolved": "7%"}, "dielectric constant κ": {"bar": "missed, with an error in a change of 37% (45% among films), against a bar of 15% and 90% for predicting no change", "least_change_taken_as_resolved": "57%"}, "mean bond length": {"bar": "missed, with an error in a change of 2.7% among films, against a bar of 2% and 22% for predicting no change", "least_change_taken_as_resolved": "4%"}, "mean coordination number": {"bar": "missed, with an error in a change of 13% (15% among films), against a bar of 10% and 69% for predicting no change", "least_change_taken_as_resolved": "17%"}}}, "atoms_in_the_cell": {"Al": 12, "O": 66, "Sn": 24}, "density_g_per_cm3": 5.859, "youngs_modulus_gpa": 171.685, "mean_coordination": 5.667, "mean_bond_length_angstrom": 2.005, "formation_energy_ev_per_atom": -2.186, "static_dielectric_constant": 11.643, "refractive_index": 1.976, "bulk_modulus_gpa": 134.888, "shear_modulus_gpa": 66.655, "electronic_dielectric_constant": 3.757, "hse06_gap_between_levels_at_gamma_ev": 2.829, "failures": [], "structure_from_the_learned_potential": {"cubic_cell_side_angstrom": 10.638, "positions_angstrom": {"Al": [[1.942, 8.378, 0.937], [1.111, 5.061, 1.889], [3.21, 5.052, 7.188], [9.646, 9.614, 0.634], [4.416, 7.217, 5.453], [9.553, 7.1, 0.053], [3.091, 1.204, 7.886], [4.69, 10.467, 1.914], [2.007, 0.701, 1.814], [9.158, 3.842, 5.854], [3.434, 5.085, 3.941], [5.019, 10.264, 9.148]], "O": [[2.172, 6.803, 1.819], [9.351, 1.343, 2.767], [2.615, 4.55, 5.637], [1.549, 9.143, 3.831], [4.75, 4.043, 7.168], [10.229, 4.063, 1.754], [1.74, 4.816, 8.211], [4.292, 5.415, 9.424], [9.228, 7.575, 7.017], [8.674, 9.012, 2.023], [0.973, 6.907, 6.046], [0.221, 8.234, 0.463], [6.273, 7.704, 5.328], [2.877, 7.664, 10.198], [6.358, 1.213, 2.109], [6.426, 3.549, 3.286], [0.013, 6.288, 2.711], [1.846, 1.16, 3.597], [2.843, 1.375, 6.068], [10.215, 3.005, 9.685], [7.54, 6.402, 3.554], [8.939, 0.544, 0.125], [5.612, 7.011, 0.607], [4.949, 5.589, 4.846], [9.484, 4.54, 7.511], [7.066, 2.547, 8.771], [9.871, 5.798, 9.609], [10.63, 0.059, 5.368], [3.186, 10.322, 8.901], [1.267, 1.915, 0.663], [6.803, 5.002, 9.347], [7.821, 10.55, 4.186], [4.237, 4.902, 2.147], [4.943, 8.537, 8.715], [8.112, 3.014, 0.512], [4.029, 3.198, 4.104], [0.872, 7.875, 8.34], [5.5, 2.844, 0.24], [5.786, 8.953, 2.663], [1.866, 4.344, 3.297], [4.274, 9.026, 5.551], [2.024, 9.501, 6.648], [7.045, 9.942, 6.546], [8.605, 8.486, 10.043], [9.752, 10.131, 7.756], [3.685, 6.791, 7.103], [6.997, 10.566, 8.968], [8.676, 2.114, 6.703], [1.3, 1.62, 8.219], [7.346, 4.635, 6.105], [3.07, 6.84, 4.241], [9.872, 8.331, 4.562], [2.928, 9.758, 1.5], [3.388, 2.664, 9.014], [8.417, 6.296, 1.159], [0.249, 2.937, 5.76], [0.328, 10.38, 1.737], [6.34, 1.923, 5.414], [3.693, 1.414, 1.689], [4.982, 1.028, 7.92], [7.072, 7.24, 7.837], [1.996, 4.669, 0.372], [4.572, 0.15, 3.785], [5.422, 10.529, 0.217], [9.517, 5.532, 5.074], [8.763, 3.402, 4.138]], "Sn": [[0.133, 8.842, 6.439], [2.831, 10.333, 4.847], [2.864, 8.394, 8.249], [7.868, 6.577, 5.698], [2.007, 2.83, 4.761], [1.112, 7.218, 4.073], [6.908, 1.191, 7.224], [10.474, 1.308, 6.93], [0.17, 6.047, 7.756], [9.847, 10.083, 3.508], [7.112, 7.638, 1.977], [8.589, 4.125, 9.362], [4.846, 2.932, 2.17], [5.687, 3.835, 5.281], [3.611, 6.032, 0.617], [8.061, 8.994, 8.142], [1.573, 3.221, 9.628], [5.822, 6.797, 9.244], [7.58, 1.851, 3.629], [9.927, 2.162, 0.996], [5.255, 3.564, 9.06], [6.06, 9.626, 4.676], [9.0, 5.122, 3.03], [6.981, 1.286, 0.107]]}}, "structure_relaxed_by_dft": {"cubic_cell_side_angstrom": 10.622, "positions_angstrom": {"Al": [[1.936, 8.371, 0.936], [1.098, 5.058, 1.879], [3.206, 5.046, 7.178], [9.633, 9.599, 0.627], [4.413, 7.208, 5.443], [9.538, 7.082, 0.062], [3.093, 1.206, 7.871], [4.684, 10.452, 1.913], [2.007, 0.702, 1.808], [9.152, 3.83, 5.85], [3.435, 5.083, 3.929], [5.013, 10.25, 9.139]], "O": [[2.157, 6.797, 1.818], [9.336, 1.333, 2.754], [2.617, 4.544, 5.628], [1.523, 9.126, 3.833], [4.748, 4.044, 7.154], [10.215, 4.047, 1.748], [1.738, 4.808, 8.2], [4.282, 5.406, 9.406], [9.217, 7.56, 7.015], [8.666, 8.994, 2.021], [0.974, 6.897, 6.038], [0.22, 8.217, 0.455], [6.267, 7.697, 5.317], [2.872, 7.659, 10.182], [6.353, 1.203, 2.109], [6.432, 3.551, 3.272], [10.611, 6.279, 2.695], [1.832, 1.16, 3.59], [2.848, 1.381, 6.058], [10.19, 2.979, 9.651], [7.523, 6.391, 3.548], [8.927, 0.54, 0.119], [5.598, 7.012, 0.611], [4.948, 5.584, 4.837], [9.463, 4.54, 7.501], [7.065, 2.554, 8.754], [9.869, 5.781, 9.606], [10.6, 0.067, 5.359], [3.183, 10.31, 8.886], [1.273, 1.918, 0.659], [6.793, 5.002, 9.347], [7.814, 10.527, 4.182], [4.228, 4.901, 2.14], [4.941, 8.528, 8.696], [8.1, 3.01, 0.524], [4.024, 3.196, 4.093], [0.877, 7.863, 8.332], [5.49, 2.84, 0.239], [5.78, 8.942, 2.666], [1.857, 4.348, 3.291], [4.26, 9.013, 5.548], [2.011, 9.5, 6.636], [7.037, 9.93, 6.539], [8.582, 8.464, 10.033], [9.736, 10.119, 7.756], [3.684, 6.782, 7.091], [6.987, 10.553, 8.96], [8.667, 2.111, 6.695], [1.307, 1.61, 8.212], [7.34, 4.626, 6.089], [3.064, 6.835, 4.23], [9.836, 8.311, 4.559], [2.928, 9.74, 1.509], [3.387, 2.666, 8.998], [8.389, 6.273, 1.148], [0.253, 2.934, 5.762], [0.333, 10.365, 1.724], [6.331, 1.914, 5.405], [3.686, 1.419, 1.684], [4.978, 1.029, 7.906], [7.063, 7.222, 7.827], [1.991, 4.664, 0.368], [4.562, 0.157, 3.781], [5.415, 10.506, 0.222], [9.509, 5.515, 5.058], [8.762, 3.38, 4.138]], "Sn": [[0.127, 8.828, 6.426], [2.821, 10.319, 4.839], [2.861, 8.389, 8.227], [7.864, 6.567, 5.687], [2.004, 2.83, 4.753], [1.1, 7.189, 4.064], [6.905, 1.193, 7.217], [10.461, 1.302, 6.931], [0.17, 6.041, 7.748], [9.843, 10.065, 3.504], [7.103, 7.626, 1.978], [8.576, 4.123, 9.35], [4.843, 2.931, 2.167], [5.682, 3.828, 5.273], [3.598, 6.027, 0.612], [8.046, 8.981, 8.133], [1.567, 3.213, 9.61], [5.81, 6.789, 9.235], [7.571, 1.84, 3.624], [9.917, 2.152, 0.989], [5.25, 3.561, 9.044], [6.049, 9.617, 4.675], [8.973, 5.095, 3.021], [6.973, 1.284, 0.11]]}}, "run_times": ["melt and quench on the learned potential PET-MAD-S 1.6 (with VASP's single points, to correct its pressure), 6 runs (102 atoms): 2,286 to 4,999 s each on 16 vCPUs (AMD EPYC, Intel Xeon).", "r²SCAN+rVV10 relaxation in VASP, 6 runs (102 atoms): 350 to 954 s each on 16 vCPUs (AMD EPYC).", "r²SCAN response to a field in VASP, 4 runs (102 atoms): 1,038 to 2,095 s each on 16 vCPUs (AMD EPYC, Intel Xeon).", "r²SCAN+rVV10 force constants in VASP, 4 runs (102 atoms): 686 to 1,490 s each on 16 vCPUs (AMD EPYC, Intel Xeon).", "r²SCAN+rVV10 elastic constants in VASP, 6 runs (102 atoms): 800 to 1,755 s each on 16 vCPUs (AMD EPYC, Intel Xeon).", "HSE06 levels in VASP, 4 runs (102 atoms): 203 to 371 s each on 16 vCPUs (AMD EPYC).", "r²SCAN optical spectrum in VASP, 4 runs (102 atoms): 983 to 1,701 s each on 16 vCPUs (AMD EPYC, Intel Xeon)."]}